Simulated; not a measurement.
{"formula": "K2CaThF8", "space_group": "I-4m2", "property": "electric field gradients and quadrupole couplings", "method": {"name": "r²SCAN", "program": "dft", "known_error": "In our tests on 74 crystals, 83 quadrupole couplings of various elements lay typically 10% from the measured ones, and within 25% four times in five, though small ones can be far off."}, "notes": ["The gradients are for atoms at rest. Vzz is the tensor's principal value of largest size. A coupling is the size of eQVzz/h, for the isotope's tabulated quadrupole moment Q (Stone, IAEA, INDC(NDS)-0833, 2021). A site's number counts its element's sites in the structure's order.", "Spin–orbit coupling is left out, which can move the gradients at and beside Th. In our tests it moved some heavy elements' by next to nothing, and Bi's in Bi₂Se₃ by over half.", "We haven't compared a gradient at Th with measurement, so the known error doesn't cover it.", "The remaining notes are on the crystal's structure and ground state.", "The gap of a halide in r²SCAN is typically 25 to 35% too narrow, by our tests."], "values": {"sites": {"K1": {"Vzz_1e21_V_per_m2": 1.21, "asymmetry": 0.0, "Vzz_axis": "along c", "isotope": "39K", "quadrupole_coupling_size_MHz": 1.77, "highest_NQR_line_MHz": 0.883}, "K2": {"Vzz_1e21_V_per_m2": 1.24, "asymmetry": 0.0, "Vzz_axis": "along c", "isotope": "39K", "quadrupole_coupling_size_MHz": 1.81, "highest_NQR_line_MHz": 0.903}, "Ca": {"Vzz_1e21_V_per_m2": -0.134, "asymmetry": 0.0, "isotope": "43Ca", "quadrupole_coupling_size_MHz": 0.132, "highest_NQR_line_MHz": 0.028}, "Th": {"Vzz_1e21_V_per_m2": -3.64, "asymmetry": 0.0, "isotope": "229Th", "quadrupole_coupling_size_MHz": 274, "highest_NQR_line_MHz": 82.2}, "F": {"Vzz_1e21_V_per_m2": 2.97, "asymmetry": 0.17}}}, "structure": {"cell": {"a": 5.875, "c": 11.13}, "sites": [["K", "2a", 0, 0, 0], ["K", "2c", 0, 0.5, 0.25], ["Ca", "2b", 0, 0, 0.5], ["Th", "2d", 0, 0.5, 0.75], ["F", "16j", 0.214, 0.2562, 0.6272]], "relaxed_in": "r²SCAN", "starting_structure": "a calculated one from the Alexandria database"}, "ground_state": {"method": "r²SCAN", "program": "dft", "energy_above_hull_meV_per_atom": 35, "magnetic_order": "none"}, "run_times": {"this_property": ["r²SCAN single point with electric field gradients (12 atoms, 200 k-points): 23 s on 4 vCPUs (Intel Xeon)."]}}